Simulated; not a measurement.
{"formula": "PbTiO3", "space_group": "Imma", "property": "phonon spectrum", "method": {"name": "harmonic phonons by finite displacements in r²SCAN", "program": "Our DFT code for the forces and phonopy 4.13 for the dynamical matrices, with our own scripts for the force constants, their interpolation and the sums", "known_error": "In our tests of r²SCAN, 11 of 136 crystals with a measured structure had an imaginary mode, and in 7 crystals whose lowest mode was at 20i to 73i cm⁻¹, VASP's lay within 9 cm⁻¹ of it. Those tests had phonopy's usual interpolation, and not this one, which hasn't been tested against measurement. It's least sure for the softest sound waves, which it can make too stiff or too soft, above all in layers, chains or molecules."}, "notes": ["The force constants are from frozen waves at 5 distinct wavevectors, on a superlattice that is at least 11 Å across.", "The LO–TO splitting is from Born charges and ε∞ found by perturbation theory in our DFT code with r²SCAN.", "The zone's boundary is listed only where a wave doubles the cell.", "A negative frequency is an imaginary one.", "Wavevectors q are in the reciprocal axes of the conventional cell. After ≡ comes the shortest equivalent one.", "The vibrations are calculated without spin–orbit coupling, which can shift them with such heavy atoms.", "The remaining notes are on the crystal's structure and ground state.", "A real form can lie above another if it is made at high pressure or temperature. DFT can also misrank two forms, as r²SCAN puts rutile above anatase, and hcp Co above bcc.", "The gap in r²SCAN is typically 20 to 30% too narrow, by our tests."], "caution": "Some of these results are doubtful; see the notes after them.", "values": {"has_imaginary_modes": true, "most_imaginary_frequency_cm-1": -171, "most_imaginary_at": "Γ", "highest_frequency_cm-1": 800, "optical_frequencies_at_gamma_cm-1": [-171, -170, -169, 17, 38, 59, 61, 61, 87, 102, 103, 103, 246, 249, 258, 378, 380, 382, 398, 399, 400, 435, 437, 479, 480, 483, 800], "frequencies_at_zone_boundary_cm-1": {"q = (0, 0, 1) ≡ (0, 1, 0)": [-60, -54, 30, 30, 35, 37, 41, 45, 60, 109, 169, 171, 227, 244, 266, 287, 290, 296, 315, 316, 395, 421, 422, 451, 451, 456, 462, 514, 696, 764], "q = (1/2, 0, 1/2)": [-59, -56, 26, 34, 36, 37, 39, 45, 65, 111, 168, 169, 233, 235, 267, 284, 292, 292, 316, 317, 395, 420, 421, 451, 454, 455, 463, 514, 696, 764], "q = (0, 1/2, 1/2)": [20, 21, 25, 29, 46, 46, 127, 132, 158, 162, 187, 188, 271, 271, 274, 274, 281, 283, 329, 330, 336, 337, 455, 456, 466, 469, 469, 470, 752, 753], "q = (1/2, 1/2, 0)": [27, 27, 29, 29, 45, 45, 136, 136, 155, 155, 197, 197, 272, 272, 273, 273, 281, 281, 331, 331, 336, 336, 452, 452, 468, 468, 471, 471, 752, 752]}, "dispersion_cm-1": {"(ζ, 0, 0)": {"ζ = 0": [-170, -169, 0, 0, 0, 17, 38, 59, 61, 61, 87, 95, 103, 103, 246, 249, 258, 378, 380, 382, 398, 399, 400, 432, 435, 437, 480, 483, 666, 800], "ζ = 1/2*": [-37, -31, 34, 46, 52, 65, 103, 129, 168, 168, 170, 171, 226, 238, 267, 270, 281, 284, 320, 346, 360, 364, 452, 457, 462, 463, 465, 478, 721, 768], "ζ = 1": [-60, -54, 30, 30, 35, 37, 41, 45, 60, 109, 169, 171, 227, 244, 266, 287, 290, 296, 315, 316, 395, 421, 422, 451, 451, 456, 462, 514, 696, 764]}, "(0, ζ, 0)": {"ζ = 0": [-171, -170, 0, 0, 0, 17, 38, 59, 61, 61, 87, 96, 102, 103, 246, 249, 258, 378, 380, 382, 398, 398, 400, 434, 435, 437, 479, 483, 667, 800], "ζ = 1/2*": [-99, -98, 47, 50, 52, 54, 73, 74, 85, 114, 114, 157, 173, 199, 266, 268, 276, 280, 347, 349, 416, 417, 418, 429, 452, 468, 473, 477, 693, 787], "ζ = 1": [-60, -54, 30, 30, 35, 37, 41, 45, 60, 109, 169, 171, 227, 244, 266, 287, 290, 296, 315, 316, 395, 421, 422, 451, 451, 456, 462, 514, 696, 764]}, "(0, 0, ζ)": {"ζ = 0": [-171, -169, 0, 0, 0, 17, 38, 59, 61, 61, 87, 97, 102, 103, 246, 249, 258, 378, 380, 382, 398, 399, 399, 435, 437, 437, 479, 480, 669, 800], "ζ = 1/2*": [-43, -31, 37, 46, 48, 66, 104, 122, 162, 168, 169, 170, 228, 230, 266, 270, 281, 284, 322, 343, 361, 364, 449, 458, 464, 465, 466, 476, 722, 768], "ζ = 1": [-60, -54, 30, 30, 35, 37, 41, 45, 60, 109, 169, 171, 227, 244, 266, 287, 290, 296, 315, 316, 395, 421, 422, 451, 451, 456, 462, 514, 696, 764]}}, "density_of_states": {"bin_width_cm-1": 40, "percent_of_modes": [6, 12, 4, 7, 7, 7, 6, 7, 7, 5, 3, 16, 2, 0, 0, 0, 0, 2, 3, 2], "percent_imaginary": 4.3}, "mean_frequency_cm-1": null, "zero_point_energy_meV_per_atom": null, "vibrational_entropy_J_per_K_mol_atoms": null, "isochoric_heat_capacity_J_per_K_mol_atoms": null}, "measured": ["Measured on PbTiO3 (tetragonal perovskite, P4mm): highest zone-centre phonon 626.8 cm⁻¹ (ceramic, 300 K, unpolarised Raman).", "Measured on PbTiO3 (tetragonal, P4mm): highest zone-centre phonon 794 cm⁻¹ (single crystal, A1(LO3) mode, Raman)."], "structure": {"cell": {"a": 5.564, "b": 7.861, "c": 5.57}, "sites": [["Pb", "4e", 0, 0.25, 0.4992], ["Ti", "4a", 0, 0, 0], ["O", "4e", 0, 0.25, 0.9778], ["O", "8g", 0.25, 0.0114, 0.25]], "relaxed_in": "r²SCAN", "starting_structure": "a calculated one from the Open Quantum Materials Database"}, "ground_state": {"method": "r²SCAN", "program": "our DFT code", "energy_above_hull_meV_per_atom": 29, "magnetic_order": "none"}, "notes_on_the_results": {"notes": ["For the interpolation, each force constant, apart from the dipoles' part, which is summed by Ewald's method, is shared among its pair's periodic images, with weights that fall as the seventh power of their distance, and the shares are then adjusted to meet Born and Huang's conditions of rotational invariance and zero stress. That leaves the modes at the superlattice's own wavevectors as they were calculated.", "There are imaginary modes at 3 of the 5 wavevectors that were calculated. The lowest calculated mode is 171i cm⁻¹ at Γ. It has 78% of its kinetic energy on O and 17% on Ti, and moves the atoms mostly along a. O moves furthest. So the crystal would distort at 0 K, unless zero-point motion prevents it. Heat can make such a structure stable, which harmonic phonons can't show.", "The optical frequencies at Γ are without the shift of the longitudinal modes, which takes none above the highest.", "The sums over the modes don't count as values, since they need every mode to be real. With every imaginary mode, which is 4.3% of all, taken as a real one of the same size, the sums over the zone give a mean frequency of 277 cm⁻¹, a zero-point energy of 51.5 meV per atom, and at 298 K an entropy of 28.8 and a heat capacity of 20.8 J/(K·mol of atoms). The lowest gap in the spectrum runs from 514 to 666 cm⁻¹.", "The dispersion's lines are in the reciprocal axes of the conventional cell, and run from Γ up to the wave that doubles the primitive cell. A point with * is interpolated, which is least sure for the lowest branches, and can make a real mode imaginary, or an imaginary one real. At ζ = 0 the longitudinal modes have their shift for that direction.", "The remaining notes are on the crystal's structure and ground state.", "The crystal's relaxation began in space group Pnma with 20 atoms in the primitive cell, and ended within 0.03 Å of the higher symmetry of space group Imma.", "The crystal lies 29 meV per atom above another structure of this formula, a measured one (COD 2107521) in space group P4mm."]}, "run_times": {"this_property": ["Our DFT code, r²SCAN single point, 13 runs (10 atoms, 6×6×6 k-mesh): 12 to 30 s each on 4 vCPUs (AMD EPYC), summing to 6.0 min.", "Our DFT code, r²SCAN single point, 33 runs (20 atoms, 108 k-points): 12 to 22 s each on 16 vCPUs, summing to 8.3 min.", "Our DFT code, r²SCAN DFPT permittivity and Born charges with their ground state (10 atoms, 5×5×5 k-mesh, further k-points of its own for the field's response): 18 s on 16 vCPUs (AMD EPYC).", "phonopy, phonon spectrum and thermal properties from given force constants (10 atoms): 4 s on 4 vCPUs (Intel Xeon).", "phonopy, phonon spectrum and thermal properties from given force constants (10 atoms): 41 s on 1 vCPU (Intel Xeon).", "phonopy, phonon density of states from given force constants (10 atoms): 18 s on 1 vCPU (Intel Xeon).", "phonopy, phonon dispersion from given force constants (10 atoms): 1 s on 1 vCPU (Intel Xeon).", "Together these used 2.7 vCPU-hours."]}}